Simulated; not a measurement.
{"series": "recombinative desorption, as the strain changes (reaction: H* + H* → H₂(g); crystal: GaAs; face: (110); cover of the other sites: none; at two bonded surface atoms (Ga–H and As–H))", "what_changes": "the strain", "about": "These values are gathered from the members' own records, and the series may have further members that aren't given here. A pair of members is compared in the methods that have both. The methods disagree on it if two put it in opposite orders, each by more than any stated margin, and it's otherwise too close to tell if one is within that margin. Signs are counted likewise. A percentage is null where the mean size is within the margin. Agreement between methods doesn't show that they're right.", "quantities": [{"quantity": "the barrier from the lowest earlier minimum on the surface to the saddle, in eV", "methods_and_checks": ["Plane-wave PAW DFT on slabs in the DFT code, with no zero-point terms. A learned potential proposed the structures, r²SCAN+rVV10 converged them, and any other method is a single point on those. This sort of step missed our check against measurements. Against 6 measured barriers to the desorption of H₂ from Si, Ge and diamond, and of HCl and HBr from Ge, with zero-point terms added and the lowest of our mechanisms for each, r²SCAN+rVV10 was off by 0.33 eV on average (15% of their mean size), and too high in 4. On the same structures the error was 0.34 eV (15%) in HSE06-D3(BJ), 0.43 eV (19%) in rev-vdW-DF2, 0.49 eV (21%) in RPBE. Of 8 differences over 0.3 eV between those cases, r²SCAN+rVV10 had the right sign in 8, and was off by 0.63 eV (39%) on average. Most of the references rest on desorption peaks with an assumed prefactor, and are uncertain by about 15%. The largest misses, on diamond, are each for one mechanism. RPBE has no dispersion term, so can put a state that dispersion binds, as it does a large adsorbed molecule, far too high. The methods' agreement is therefore also counted without it."], "members": [{"member": "strained by −3.0% in its plane", "note": "Its own record lists a doubt.", "r²SCAN+rVV10": 1.33, "HSE06-D3(BJ)": 1.4, "rev-vdW-DF2": 1.23, "RPBE": 1.22, "ωB97M-V": 1.6}, {"member": "strained by −1.5% in its plane", "note": "Its own record lists a doubt.", "r²SCAN+rVV10": 1.36, "HSE06-D3(BJ)": 1.43, "rev-vdW-DF2": 1.25, "RPBE": 1.24, "ωB97M-V": 1.62}, {"member": "none", "note": "Its own record lists a doubt.", "r²SCAN+rVV10": 1.38, "HSE06-D3(BJ)": 1.45, "rev-vdW-DF2": 1.28, "RPBE": 1.28, "ωB97M-V": 1.64}, {"member": "strained by +1.5% in its plane", "note": "Its own record lists a doubt.", "r²SCAN+rVV10": 1.39, "HSE06-D3(BJ)": 1.46, "rev-vdW-DF2": 1.3, "RPBE": 1.3, "ωB97M-V": 1.66}, {"member": "strained by +3.0% in its plane", "note": "Its own record lists a doubt.", "r²SCAN+rVV10": 1.4, "HSE06-D3(BJ)": 1.47, "rev-vdW-DF2": 1.31, "RPBE": 1.31, "ωB97M-V": 1.67}], "agreement": {"margin": 0.03, "all methods but RPBE": {"on_each_member's_sign": {"agree": 5, "disagree": 0}, "on_each_pair's_order": {"agree": 4, "disagree": 0, "too_close_to_tell": 6}}, "all methods": {"on_each_member's_sign": {"agree": 5, "disagree": 0}, "on_each_pair's_order": {"agree": 4, "disagree": 0, "too_close_to_tell": 6}}, "HSE06-D3(BJ) against r²SCAN+rVV10": {"on_each_member's_sign": {"agree": 5, "disagree": 0}, "on_each_pair's_order": {"agree": 4, "disagree": 0, "too_close_to_tell": 6}, "mean_difference": 0.07, "mean_absolute_difference_as_percent_of_the_mean_size": 5.1, "mean_absolute_difference_in_changes_between_members_as_percent_of_their_mean_size": 0.0}, "rev-vdW-DF2 against r²SCAN+rVV10": {"on_each_member's_sign": {"agree": 5, "disagree": 0}, "on_each_pair's_order": {"agree": 4, "disagree": 0, "too_close_to_tell": 6}, "mean_difference": -0.098, "mean_absolute_difference_as_percent_of_the_mean_size": 7.1, "mean_absolute_difference_in_changes_between_members_as_percent_of_their_mean_size": 29.4}, "ωB97M-V against r²SCAN+rVV10": {"on_each_member's_sign": {"agree": 5, "disagree": 0}, "on_each_pair's_order": {"agree": 4, "disagree": 0, "too_close_to_tell": 6}, "mean_difference": 0.266, "mean_absolute_difference_as_percent_of_the_mean_size": 19.4, "mean_absolute_difference_in_changes_between_members_as_percent_of_their_mean_size": 17.6}, "RPBE against r²SCAN+rVV10": {"on_each_member's_sign": {"agree": 5, "disagree": 0}, "on_each_pair's_order": {"agree": 4, "disagree": 0, "too_close_to_tell": 6}, "mean_difference": -0.102, "mean_absolute_difference_as_percent_of_the_mean_size": 7.4, "mean_absolute_difference_in_changes_between_members_as_percent_of_their_mean_size": 47.1}}}, {"quantity": "the largest rise on the whole way from the reactants to the products, any desorption included, in eV", "methods_and_checks": ["Plane-wave PAW DFT on slabs in the DFT code, with no zero-point terms. A learned potential proposed the structures, r²SCAN+rVV10 converged them, and any other method is a single point on those. This sort of step missed our check against measurements. Against 6 measured barriers to the desorption of H₂ from Si, Ge and diamond, and of HCl and HBr from Ge, with zero-point terms added and the lowest of our mechanisms for each, r²SCAN+rVV10 was off by 0.33 eV on average (15% of their mean size), and too high in 4. On the same structures the error was 0.34 eV (15%) in HSE06-D3(BJ), 0.43 eV (19%) in rev-vdW-DF2, 0.49 eV (21%) in RPBE. Of 8 differences over 0.3 eV between those cases, r²SCAN+rVV10 had the right sign in 8, and was off by 0.63 eV (39%) on average. Most of the references rest on desorption peaks with an assumed prefactor, and are uncertain by about 15%. The largest misses, on diamond, are each for one mechanism. RPBE has no dispersion term, so can put a state that dispersion binds, as it does a large adsorbed molecule, far too high. The methods' agreement is therefore also counted without it."], "members": [{"member": "strained by −3.0% in its plane", "note": "Its own record lists a doubt.", "r²SCAN+rVV10": 1.33, "HSE06-D3(BJ)": 1.4, "rev-vdW-DF2": 1.23, "RPBE": 1.22, "ωB97M-V": 1.6}, {"member": "strained by −1.5% in its plane", "note": "Its own record lists a doubt.", "r²SCAN+rVV10": 1.36, "HSE06-D3(BJ)": 1.43, "rev-vdW-DF2": 1.25, "RPBE": 1.24, "ωB97M-V": 1.62}, {"member": "none", "note": "Its own record lists a doubt.", "r²SCAN+rVV10": 1.38, "HSE06-D3(BJ)": 1.45, "rev-vdW-DF2": 1.28, "RPBE": 1.28, "ωB97M-V": 1.64}, {"member": "strained by +1.5% in its plane", "note": "Its own record lists a doubt.", "r²SCAN+rVV10": 1.39, "HSE06-D3(BJ)": 1.46, "rev-vdW-DF2": 1.3, "RPBE": 1.3, "ωB97M-V": 1.66}, {"member": "strained by +3.0% in its plane", "note": "Its own record lists a doubt.", "r²SCAN+rVV10": 1.4, "HSE06-D3(BJ)": 1.47, "rev-vdW-DF2": 1.31, "RPBE": 1.31, "ωB97M-V": 1.67}], "agreement": {"margin": 0.03, "all methods but RPBE": {"on_each_member's_sign": {"agree": 5, "disagree": 0}, "on_each_pair's_order": {"agree": 4, "disagree": 0, "too_close_to_tell": 6}}, "all methods": {"on_each_member's_sign": {"agree": 5, "disagree": 0}, "on_each_pair's_order": {"agree": 4, "disagree": 0, "too_close_to_tell": 6}}, "HSE06-D3(BJ) against r²SCAN+rVV10": {"on_each_member's_sign": {"agree": 5, "disagree": 0}, "on_each_pair's_order": {"agree": 4, "disagree": 0, "too_close_to_tell": 6}, "mean_difference": 0.07, "mean_absolute_difference_as_percent_of_the_mean_size": 5.1, "mean_absolute_difference_in_changes_between_members_as_percent_of_their_mean_size": 0.0}, "rev-vdW-DF2 against r²SCAN+rVV10": {"on_each_member's_sign": {"agree": 5, "disagree": 0}, "on_each_pair's_order": {"agree": 4, "disagree": 0, "too_close_to_tell": 6}, "mean_difference": -0.098, "mean_absolute_difference_as_percent_of_the_mean_size": 7.1, "mean_absolute_difference_in_changes_between_members_as_percent_of_their_mean_size": 29.4}, "ωB97M-V against r²SCAN+rVV10": {"on_each_member's_sign": {"agree": 5, "disagree": 0}, "on_each_pair's_order": {"agree": 4, "disagree": 0, "too_close_to_tell": 6}, "mean_difference": 0.266, "mean_absolute_difference_as_percent_of_the_mean_size": 19.4, "mean_absolute_difference_in_changes_between_members_as_percent_of_their_mean_size": 17.6}, "RPBE against r²SCAN+rVV10": {"on_each_member's_sign": {"agree": 5, "disagree": 0}, "on_each_pair's_order": {"agree": 4, "disagree": 0, "too_close_to_tell": 6}, "mean_difference": -0.102, "mean_absolute_difference_as_percent_of_the_mean_size": 7.4, "mean_absolute_difference_in_changes_between_members_as_percent_of_their_mean_size": 47.1}}}, {"quantity": "the reaction energy, in eV", "methods_and_checks": ["Plane-wave PAW DFT on slabs in the DFT code, with no zero-point terms. A learned potential proposed the structures, r²SCAN+rVV10 converged them, and any other method is a single point on those. This sort of step missed our check against measurements. Against 6 measured barriers to the desorption of H₂ from Si, Ge and diamond, and of HCl and HBr from Ge, with zero-point terms added and the lowest of our mechanisms for each, r²SCAN+rVV10 was off by 0.33 eV on average (15% of their mean size), and too high in 4. On the same structures the error was 0.34 eV (15%) in HSE06-D3(BJ), 0.43 eV (19%) in rev-vdW-DF2, 0.49 eV (21%) in RPBE. Of 8 differences over 0.3 eV between those cases, r²SCAN+rVV10 had the right sign in 8, and was off by 0.63 eV (39%) on average. Most of the references rest on desorption peaks with an assumed prefactor, and are uncertain by about 15%. The largest misses, on diamond, are each for one mechanism. RPBE has no dispersion term, so can put a state that dispersion binds, as it does a large adsorbed molecule, far too high. The methods' agreement is therefore also counted without it."], "members": [{"member": "strained by −3.0% in its plane", "note": "Its own record lists a doubt.", "r²SCAN+rVV10": 0.12, "HSE06-D3(BJ)": 0.17, "rev-vdW-DF2": -0.05, "RPBE": -0.25, "ωB97M-V": 0.19}, {"member": "strained by −1.5% in its plane", "note": "Its own record lists a doubt.", "r²SCAN+rVV10": 0.15, "HSE06-D3(BJ)": 0.2, "rev-vdW-DF2": -0.03, "RPBE": -0.22, "ωB97M-V": 0.21}, {"member": "none", "note": "Its own record lists a doubt.", "r²SCAN+rVV10": 0.17, "HSE06-D3(BJ)": 0.22, "rev-vdW-DF2": 0.0, "RPBE": -0.18, "ωB97M-V": 0.23}, {"member": "strained by +1.5% in its plane", "note": "Its own record lists a doubt.", "r²SCAN+rVV10": 0.19, "HSE06-D3(BJ)": 0.24, "rev-vdW-DF2": 0.02, "RPBE": -0.15, "ωB97M-V": 0.25}, {"member": "strained by +3.0% in its plane", "note": "Its own record lists a doubt.", "r²SCAN+rVV10": 0.21, "HSE06-D3(BJ)": 0.25, "rev-vdW-DF2": 0.03, "RPBE": -0.12, "ωB97M-V": 0.28}], "agreement": {"margin": 0.03, "all methods but RPBE": {"on_each_member's_sign": {"agree": 0, "disagree": 1, "too_close_to_tell": 4}, "on_each_pair's_order": {"agree": 5, "disagree": 0, "too_close_to_tell": 5}}, "all methods": {"on_each_member's_sign": {"agree": 0, "disagree": 5}, "on_each_pair's_order": {"agree": 5, "disagree": 0, "too_close_to_tell": 5}}, "HSE06-D3(BJ) against r²SCAN+rVV10": {"on_each_member's_sign": {"agree": 5, "disagree": 0}, "on_each_pair's_order": {"agree": 5, "disagree": 0, "too_close_to_tell": 5}, "mean_difference": 0.048, "mean_absolute_difference_as_percent_of_the_mean_size": 28.6, "mean_absolute_difference_in_changes_between_members_as_percent_of_their_mean_size": 9.1}, "rev-vdW-DF2 against r²SCAN+rVV10": {"on_each_member's_sign": {"agree": 0, "disagree": 1, "too_close_to_tell": 4}, "on_each_pair's_order": {"agree": 5, "disagree": 0, "too_close_to_tell": 5}, "mean_difference": -0.174, "mean_absolute_difference_as_percent_of_the_mean_size": 103.6, "mean_absolute_difference_in_changes_between_members_as_percent_of_their_mean_size": 13.6}, "ωB97M-V against r²SCAN+rVV10": {"on_each_member's_sign": {"agree": 5, "disagree": 0}, "on_each_pair's_order": {"agree": 6, "disagree": 0, "too_close_to_tell": 4}, "mean_difference": 0.064, "mean_absolute_difference_as_percent_of_the_mean_size": 38.1, "mean_absolute_difference_in_changes_between_members_as_percent_of_their_mean_size": 13.6}, "RPBE against r²SCAN+rVV10": {"on_each_member's_sign": {"agree": 0, "disagree": 5}, "on_each_pair's_order": {"agree": 6, "disagree": 0, "too_close_to_tell": 4}, "mean_difference": -0.352, "mean_absolute_difference_as_percent_of_the_mean_size": 209.5, "mean_absolute_difference_in_changes_between_members_as_percent_of_their_mean_size": 50.0}}}]}